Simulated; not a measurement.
{"formula": "Sr2Ga5Al3", "space_group": "Ibam", "property": "electric field gradients and quadrupole couplings", "method": {"name": "r²SCAN", "program": "dft", "known_error": "In our tests on 74 crystals, 83 quadrupole couplings of various elements lay typically 10% from the measured ones, and within 25% four times in five, though small ones can be far off."}, "notes": ["The gradients are for atoms at rest. Vzz is the tensor's principal value of largest size. A coupling is the size of eQVzz/h, for the isotope's tabulated quadrupole moment Q (Stone, IAEA, INDC(NDS)-0833, 2021). A site's number counts its element's sites in the structure's order."], "caution": "Some of these results are doubtful; see the notes after them.", "values": {"sites": {"Sr": {"Vzz_1e21_V_per_m2": 1.56, "asymmetry": 0.05, "isotope": "87Sr", "quadrupole_coupling_size_MHz": 11.5, "highest_NQR_line_MHz": 1.91}, "Ga1": {"Vzz_1e21_V_per_m2": -7.34, "asymmetry": 0.01, "isotope": "69Ga", "quadrupole_coupling_size_MHz": 30.4, "highest_NQR_line_MHz": 15.2}, "Ga2": {"Vzz_1e21_V_per_m2": -5.88, "asymmetry": 0.2, "isotope": "69Ga", "quadrupole_coupling_size_MHz": 24.3, "highest_NQR_line_MHz": 12.2}, "Ga3": {"Vzz_1e21_V_per_m2": -3.68, "asymmetry": 0.03, "isotope": "69Ga", "quadrupole_coupling_size_MHz": 15.2, "highest_NQR_line_MHz": 7.61}, "Al1": {"Vzz_1e21_V_per_m2": -1.65, "asymmetry": 0.19, "Vzz_axis": "along a", "isotope": "27Al", "quadrupole_coupling_size_MHz": 5.86, "highest_NQR_line_MHz": 1.75}, "Al2": {"Vzz_1e21_V_per_m2": -0.42, "asymmetry": 0.53, "Vzz_axis": "towards a neighbouring Ga", "isotope": "27Al", "quadrupole_coupling_size_MHz": 1.5, "highest_NQR_line_MHz": 0.43}}}, "structure": {"cell": {"a": 10.807, "b": 12.568, "c": 6.264}, "sites": [["Sr", "8j", 0.2418, 0.1259, 0], ["Ga", "4a", 0, 0, 0.25], ["Ga", "8g", 0, 0.2624, 0.25], ["Ga", "8j", 0.1394, 0.3804, 0], ["Al", "4b", 0.5, 0, 0.25], ["Al", "8j", 0.1247, 0.8705, 0]], "relaxed_in": "r²SCAN", "starting_structure": "a calculated one from the Alexandria database"}, "ground_state": {"method": "r²SCAN", "program": "dft", "energy_above_hull_meV_per_atom": 26, "magnetic_order": "none"}, "notes_on_the_results": {"notes": ["At Al2, a coarser mesh of k-points changes the gradient by 10%.", "By Löwdin's projections, Al1's p orbital along the axis of Vzz holds 0.74 electrons, and the two across it 0.60 each on average; Al2's p orbital along the axis of Vzz holds 0.70 electrons, and the two across it 0.71 each on average. These counts move charge from anions to cations, so they compare only between sites with like neighbours, and to about 0.03 electron. In our tests an imbalance of under 0.2 electron followed the gradient poorly.", "At Sr, Ga1, Ga2 and Ga3, a coarser mesh of k-points may change the gradient by up to a quarter, or by 0.04 × 10²¹ V/m² where it is small."]}, "run_times": {"this_property": ["r²SCAN single point with electric field gradients, 2 runs (20 atoms): 24 s (256 k-points) and 30 s (500 k-points) on 16 vCPUs.", "r²SCAN single point (20 atoms, 256 k-points): 14 s on 16 vCPUs (AMD EPYC).", "Together these used 18 vCPU-minutes."]}}